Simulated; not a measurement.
{"formula": "Cs9GaO4", "space_group": "I4/mcm", "property": "electric field gradients and quadrupole couplings", "method": {"name": "r²SCAN+rVV10", "program": "dft", "known_error": "In our tests on 74 crystals, none a known magnet or with a U, 83 quadrupole couplings lay typically 10% from the measured ones, but small ones can be far off, and in four salts with nearly degenerate d orbitals Fe's Mössbauer splittings were mostly 1.6 to 3 times too large."}, "notes": ["The gradients are for atoms at rest. Vzz is the tensor's principal value of largest size. A coupling is the size of eQVzz/h, for the isotope's tabulated quadrupole moment Q (Stone, IAEA, INDC(NDS)-0833, 2021). A site's number counts its element's sites in the structure's order.", "The gradients are those of the magnetic state, whose order, uneven filling of the orbitals or slight distortion can give a site a gradient or an asymmetry that the structure's symmetry forbids. Where it makes a site's atoms differ, the largest is given. An NQR line leaves out the hyperfine field of that order, which would split it."], "caution": "The crystal's structure or ground state is in some doubt; see the notes after the results.", "structure": {"cell": {"a": 15.522, "c": 12.387}, "sites": [["Cs", "4c", 0, 0, 0], ["Cs", "8h", 0.0805, 0.5805, 0], ["Cs", "8h", 0.3371, 0.8371, 0], ["Cs", "16j", 0.2756, 0, 0.25], ["Ga", "4b", 0, 0.5, 0.25], ["O", "16l", 0.0689, 0.5689, 0.3406]], "relaxed_in": "r²SCAN+rVV10", "starting_structure": "a calculated one from the Open Quantum Materials Database"}, "values": {"sites": {"Cs1": {"Vzz_1e21_V_per_m2": 1.27, "asymmetry": 0.0, "isotope": "133Cs", "quadrupole_coupling_size_MHz": 0.105, "highest_NQR_line_MHz": 0.023}, "Cs2": {"Vzz_1e21_V_per_m2": 6.3, "asymmetry": 0.18, "isotope": "133Cs", "quadrupole_coupling_size_MHz": 0.522, "highest_NQR_line_MHz": 0.112}, "Cs3": {"Vzz_1e21_V_per_m2": 15.5, "asymmetry": 0.43, "isotope": "133Cs", "quadrupole_coupling_size_MHz": 1.29, "highest_NQR_line_MHz": 0.271}, "Cs4": {"Vzz_1e21_V_per_m2": -15.5, "asymmetry": 0.66, "isotope": "133Cs", "quadrupole_coupling_size_MHz": 1.28, "highest_NQR_line_MHz": 0.263}, "Ga": {"Vzz_1e21_V_per_m2": -1.08, "asymmetry": 0.0, "Vzz_axis": "along c", "isotope": "69Ga", "quadrupole_coupling_size_MHz": 4.46, "highest_NQR_line_MHz": 2.23}, "O": {"Vzz_1e21_V_per_m2": 5.2, "asymmetry": 0.14, "isotope": "17O", "quadrupole_coupling_size_MHz": 3.22, "highest_NQR_line_MHz": 0.962}}}, "ground_state": {"method": "r²SCAN+rVV10", "program": "dft", "energy_above_hull_meV_per_atom": 0, "magnetic_order": "ferromagnetic", "kind_of_order_is_decided_in_this_method": false}, "notes_on_the_results": {"notes": ["By Löwdin's projections, Ga's p orbital along the axis of Vzz holds 0.47 electrons, and the two across it 0.47 each on average. These counts move charge from anions to cations, so they compare only between sites with like neighbours, and to about 0.03 electron. In our tests an imbalance of under 0.2 electron followed the gradient poorly.", "At Cs1, Cs2, Cs3, Cs4 and O, a coarser mesh of k-points may change the gradient by up to a quarter, or by 0.04 × 10²¹ V/m² where it is small.", "The remaining notes are on the crystal's structure and ground state.", "The magnetic order is undecided, since no order with opposed spins was tried. DFT often gives a metal weak moments that the real one lacks, so this one's may not be real."]}, "run_times": {"this_property": ["r²SCAN+rVV10 single point with electric field gradients, 2 runs (28 atoms, spin-polarised): 2.3 min (45 k-points) and 4.0 min (96 k-points) on 16 vCPUs (AMD EPYC).", "r²SCAN+rVV10 single point (28 atoms, 4×4×4 k-mesh, spin-polarised): 2.2 min on 16 vCPUs (AMD EPYC).", "Together these used 2.3 vCPU-hours."]}}